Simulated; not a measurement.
{"formula": "CaZrNbIr2", "space_group": "I-4m2", "property": "orbital make-up of the electronic states", "method": {"name": "r²SCAN, with Löwdin's projections of the states", "program": "our DFT code", "known_error": "In our tests on 61 crystals, our DFT code and VASP agreed within 0.05 eV on a centre and 1 point on a share nine times in ten, but another choice of orbitals often changes a share by 10 to 60% of itself, and typically moves a centre by 0.1 eV, or by 0.3 for an early metal's d and 0.7 for a metal's p."}, "notes": ["Our DFT code projects the states on free atoms' orbitals, made orthogonal by Löwdin's method, and our own script averages over energy, so counts and shares are approximate.", "A shell's centre is the mean energy of the middle 80% of its filled states, over all its element's atoms, and its marks are the means around their 10% and 90% points. Its count includes its share of the bonds, so a formally empty shell has one too.", "Energies are from the Fermi level, and states are counted down to −12 eV, or −17 for Zr 4d and Nb 4d. A shell may have gaps between its marks, so its centre is a mean and needn't be a level. Weight in a distant band can pull a mark far out, and the centre too.", "Densities of states are of both spins, and are converged to about 5%, except beside narrow peaks and in dips. Those at the Fermi level are averaged over about 0.1 eV, so beside a steep edge they take in its tail.", "The rest of the states lies in shells that aren't named, such as most elements' outer s, or in no orbital, as between the atoms. Most metals' empty p shells aren't projected on, so their neighbours' counts and shares take in part of that weight.", "The empty d shell of Ca is projected on for the shares, and not for the counts.", "The d shell of Ca is wide enough to take in part of the neighbours' states, so its weight at the Fermi level can be too high.", "These states are calculated without spin–orbit coupling, which would split Ir 5d."], "structure": {"cell": {"a": 4.498, "c": 10.596}, "sites": [["Ca", "2a", 0, 0, 0], ["Zr", "2c", 0, 0.5, 0.25], ["Nb", "2d", 0, 0.5, 0.75], ["Ir", "4e", 0, 0, 0.3792]], "relaxed_in": "r²SCAN", "starting_structure": "a calculated one from the Open Quantum Materials Database"}, "values": {"filled_shells": {"Zr 4d": {"electrons_per_atom": 3.1, "centre_eV": -2.54, "lower_mark_eV": -4.3, "upper_mark_eV": -0.4}, "Nb 4d": {"electrons_per_atom": 4.3, "centre_eV": -2.36, "lower_mark_eV": -4.2, "upper_mark_eV": -0.3}, "Ir 5d": {"electrons_per_atom": 8.0, "centre_eV": -3.2, "lower_mark_eV": -4.3, "upper_mark_eV": -1.7}}, "states_at_the_fermi_level_per_eV_per_atom": 0.51, "mean_states_per_eV_per_atom_in_ranges_from_the_fermi_level": {"−1.5 to 0 eV": 0.66, "−0.3 to 0 eV": 0.7, "0 to 0.3 eV": 0.4, "0 to 1.5 eV": 0.59}, "shares_at_the_fermi_level_percent": {"Nb 4d": 35, "Zr 4d": 21, "Ir 5d": 16, "Ca 3d": 10, "the rest": 18}, "states_at_the_fermi_level_per_eV_per_atom_of_its_element": {"Ca 3d": 0.26, "Zr 4d": 0.54, "Nb 4d": 0.9, "Ir 5d": 0.2}}, "ground_state": {"method": "r²SCAN", "program": "our DFT code", "energy_above_hull_meV_per_atom": 6, "magnetic_order": "none"}, "notes_on_the_results": {"notes": ["Within 1.5 eV of the Fermi level the density of states, per eV and atom and averaged over about 0.1 eV, is highest (1.30) at the upper end of that range. Within 1.5 eV of the Fermi level it is lowest (0.29) at +0.30 eV."]}, "run_times": {"this_property": ["Our DFT code, r²SCAN single point with density of states, 2 runs (5 atoms, 9×9×9 k-mesh, 16×16×16 k-mesh for the density of states): 69 to 72 s each on 4 vCPUs (AMD EPYC).", "Of these, the runs added for the analysis of the shells (methods run: r²SCAN) used 4.6 vCPU-minutes.", "Of these, the runs added for the analysis of the Fermi level (methods run: r²SCAN) used 4.8 vCPU-minutes.", "A calculation may also rest on runs that weren't added for it."]}}